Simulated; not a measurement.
{"formula": "MgHfPt2", "space_group": "Fm-3m", "property": "orbital make-up of the electronic states", "method": {"name": "r²SCAN, with Löwdin's projections of the states", "program": "our DFT code", "known_error": "In our tests on 61 crystals, our DFT code and VASP agreed within 0.05 eV on a centre and 1 point on a share nine times in ten, but another choice of orbitals often changes a share by 10 to 60% of itself, and typically moves a centre by 0.1 eV, or by 0.3 for an early metal's d and 0.7 for a metal's p."}, "notes": ["Our DFT code projects the states on free atoms' orbitals, made orthogonal by Löwdin's method, and our own script averages over energy, so counts and shares are approximate.", "A shell's centre is the mean energy of the middle 80% of its filled states, over all its element's atoms, and its marks are the means around their 10% and 90% points. Its count includes its share of the bonds, so a formally empty shell has one too.", "Energies are from the Fermi level, and states are counted down to −12 eV, or −17 for Hf 5d. A shell may have gaps between its marks, so its centre is a mean and needn't be a level. Weight in a distant band can pull a mark far out, and the centre too.", "Densities of states are of both spins, and are converged to about 5%, except beside narrow peaks and in dips. Those at the Fermi level are averaged over about 0.1 eV, so beside a steep edge they take in its tail.", "The rest of the states lies in shells that aren't named, such as most elements' outer s, or in no orbital, as between the atoms. Most metals' empty p shells aren't projected on, so their neighbours' counts and shares take in part of that weight.", "These states are calculated without spin–orbit coupling, which would split Hf 5d and Pt 5d."], "structure": {"cell": {"a": 6.479}, "sites": [["Mg", "4a", 0, 0, 0], ["Hf", "4b", 0.5, 0.5, 0.5], ["Pt", "8c", 0.25, 0.25, 0.25]], "relaxed_in": "r²SCAN", "starting_structure": "a calculated one from the Alexandria database"}, "values": {"filled_shells": {"Hf 5d": {"electrons_per_atom": 3.1, "centre_eV": -3.5, "lower_mark_eV": -5.8, "upper_mark_eV": -0.5}, "Pt 5d": {"electrons_per_atom": 9.1, "centre_eV": -3.88, "lower_mark_eV": -5.3, "upper_mark_eV": -2.2}}, "states_at_the_fermi_level_per_eV_per_atom": 0.44, "mean_states_per_eV_per_atom_in_ranges_from_the_fermi_level": {"−1.5 to 0 eV": 0.41, "−0.3 to 0 eV": 0.45, "0 to 0.3 eV": 0.44, "0 to 1.5 eV": 0.45}, "shares_at_the_fermi_level_percent": {"Hf 5d": 38, "Pt 5d": 32, "the rest": 30}, "states_at_the_fermi_level_per_eV_per_atom_of_its_element": {"Hf 5d": 0.67, "Pt 5d": 0.28}}, "ground_state": {"method": "r²SCAN", "program": "our DFT code", "energy_above_hull_meV_per_atom": 14, "magnetic_order": "none"}, "notes_on_the_results": {"notes": ["Within 1.5 eV of the Fermi level the density of states, per eV and atom and averaged over about 0.1 eV, is highest (0.65) at −0.85 eV. Within 1.5 eV of the Fermi level it is lowest (0.18) at −1.15 eV."]}, "run_times": {"this_property": ["Our DFT code, r²SCAN single point with density of states (4 atoms, 10×10×10 k-mesh, 18×18×18 k-mesh for the density of states): 14 s on 4 vCPUs (AMD EPYC)."]}}